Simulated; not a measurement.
{"material": "Hf0.5Zr0.5O2 with Ca on 3.12% of the cation sites and compensating vacancies on 1.56% of the O sites, as a (111) film at 0% biaxial strain", "wanted": "its permittivity, stiffness and piezoelectric constants", "series": ["Hf0.5Zr0.5O2 with 1 X on cation sites and 1 anion vacancy, in a cell of 32 formula units, as a (111) film at 0% strain: the element X changes", "Fluorite oxides with 1 Ca on cation sites and 1 anion vacancy, in a cell of 32 formula units, as a (111) film at 0% strain: the host changes", "Hf0.5Zr0.5O2 with n Ca on cation sites and n anion vacancies, in a cell of 32 formula units, as a (111) film at 0% strain: the number n changes", "Hf0.5Zr0.5O2 with 1 Ca on cation sites and 1 anion vacancy, in a cell of 32 formula units, as a (111) film: the strain changes"], "method": "Plane-wave PAW DFT in our DFT code, at 0 K, in a neutral periodic cell of 32 formula units, Zr16Hf15CaO63, with a smooth cutoff centred at 570 eV (510 in HSE06). Structures were searched with the learned potential PET-MAD, and relaxed on the forces of r²SCAN+rVV10. The cations are in one fixed quasi-random arrangement. Vacancies and guest anions are on the lowest sites that a search of each stress-free phase found. The search for the tetragonal phase leans against forms in which Hf and Zr lose their eighth bond, so such a form can lie lower. The film is a bulk cell with no surfaces, whose plane is held at this strain from the same composition's stress-free polar phase (positive is tensile). It can stretch and shear out of that plane. The other phases are clamped to that plane, each in the lowest of the orientations that fit it best. One that wasn't found may last in an orientation that fits less well. Values in r²SCAN, PBEsol and LDA are each relaxed again in that functional, on its own lattice. Gaps are between the last filled and the first empty level on four k-points that include Γ, after a search for lower electronic states, and HSE06's are on the r²SCAN+rVV10 structures. Optical permittivities and Born charges are by perturbation theory, on k-points that our DFT code refines. The ions' harmonic response, the stiffness and the Berry phases are by finite differences on the k-point (¼, ¼, ¼).", "definitions": "Permittivities are relative and at fixed strain, stiffnesses are at fixed field, and piezoelectric constants are the proper ones. All are those of one domain, with no part from moving walls, hopping defects or a change of phase. Axes 1, 2 and 3 are x, y and z, which lie along or near each cell's a, b and c. In the polar phase a is the long axis, and c points along the polarisation as counted from the fluorite structure. The tetragonal phase has a cell like the fluorite's, and its fourfold axis is that of its largest shift, which is usually a. d33f is along the normal of the film, with the plane across it clamped. A mean is a third of the trace. Stiffnesses are the slopes of the stress in the strained state, and C13 is that of σ3. The effective polar frequency is that at which one vibration with all the Born charges' strength would give the ions' part of the permittivity. The shifts are means along axis 3, for a field or a strain along it, and linearity is tested only there. Coordinations are Hoppe's effective ones.", "known_errors": ["Mean errors of r²SCAN+rVV10 against measurements at room temperature, with marks that were set beforehand: monoclinic and polar fluorites' static permittivity, 17% on 4 values (mark 25%); bulk yttria-stabilised zirconia's static permittivity, 21% on 4 values (mark 20%) and 44% on 1 change with doping, which misses; doped tetragonal and cubic films' static permittivity, 41% on 6 values (mark 25%), which misses; yttria-stabilised zirconia's optical permittivity, 9% on 1 value (mark 10%).", "For HfO2 and its alloys alone, the sizes were off by these amounts: static permittivity −31 to +145% (8 values).", "For ZrO2 and its alloys alone, the sizes were off by these amounts: static permittivity −11 to +27% (6 values); optical permittivity +9% (1 value).", "Laboratories differ by up to about half on these permittivities. Stiffnesses, piezoelectric constants, strained films and uncompensated vacancies weren't checked against measurements.", "Against denser k-meshes, in one or two doped cells, the semilocal permittivities, stiffnesses and e33 moved by 0.2% at most, and the shears' e by under 2%, but the one k-point splits tetragonal HfO2's two equal principal values by up to 6%.", "In 16 polar cells VASP, along our DFT code's patterns of shifts, differed on average by 2.9% in the ions' part of ε33, 3.7% in e33 and 0.6% in C33.", "In 3 doped hafnias, the standard deviation between two or three quasi-random arrangements was 0 to 2% in the monoclinic phase's mean static permittivity, 1 to 5% in the polar one's, 18 to 39% in the tetragonal one's and 7 to 43% in e33.", "In 5 doped zirconias, the standard deviation between two or three quasi-random arrangements was 0 to 1% in the monoclinic phase's mean static permittivity, 1 to 10% in the polar one's, 2 to 7% in the tetragonal one's and 3 to 32% in e33."], "doubts": ["Some of these results are doubtful; see the notes after them."], "phases": {"polar orthorhombic (Pca2₁)": {"mean_static_permittivity": {"r²SCAN+rVV10": 23.1, "r²SCAN": 23.8, "PBEsol": 24.4, "LDA": 23.0}, "static_permittivity_normal_to_the_film": {"r²SCAN+rVV10": 23.4, "r²SCAN": 24.1, "PBEsol": 24.7, "LDA": 23.3}, "static_permittivity_11_22_33": {"r²SCAN+rVV10": [20.0, 24.4, 24.8], "r²SCAN": [20.5, 25.3, 25.5], "PBEsol": [21.2, 26.2, 25.6], "LDA": [20.1, 24.6, 24.3]}, "mean_optical_permittivity": {"r²SCAN+rVV10": 4.83, "r²SCAN": 4.81, "PBEsol": 5.26, "LDA": 5.26}, "e33_C_per_m2": {"r²SCAN+rVV10": -1.37, "r²SCAN": -1.2, "PBEsol": -1.28, "LDA": -1.48}, "e31_C_per_m2": {"r²SCAN+rVV10": -1.28, "r²SCAN": -1.54, "PBEsol": -1.23, "LDA": -0.87}, "e32_C_per_m2": {"r²SCAN+rVV10": -1.6, "r²SCAN": -1.58, "PBEsol": -1.51, "LDA": -1.49}, "e15_C_per_m2": {"r²SCAN+rVV10": -0.19, "r²SCAN": -0.24, "PBEsol": -0.19, "LDA": -0.11}, "e24_C_per_m2": {"r²SCAN+rVV10": 0.65, "r²SCAN": 0.64, "PBEsol": 0.69, "LDA": 0.72}, "d33f_pm_per_V": {"r²SCAN+rVV10": -2.13, "r²SCAN": -2.35, "PBEsol": -2.02, "LDA": -1.63}, "C11_C22_C33_GPa": {"r²SCAN+rVV10": [378, 389, 384], "r²SCAN": [357, 388, 387], "PBEsol": [363, 374, 370], "LDA": [397, 393, 384]}, "C23_C13_C12_GPa": {"r²SCAN+rVV10": [128, 118, 150], "r²SCAN": [128, 109, 139], "PBEsol": [127, 117, 146], "LDA": [135, 134, 165]}, "C44_C55_C66_GPa": {"r²SCAN+rVV10": [88, 85, 120], "r²SCAN": [86, 80, 116], "PBEsol": [81, 80, 114], "LDA": [86, 88, 123]}, "gap_eV": {"r²SCAN+rVV10": 3.96, "r²SCAN": 4.03, "PBEsol": 3.56, "LDA": 3.53, "HSE06": 5.11}, "lattice_constants_A": {"r²SCAN+rVV10": [5.251, 5.049, 5.083], "r²SCAN": [5.267, 5.06, 5.098], "PBEsol": [5.243, 5.044, 5.076], "LDA": [5.197, 5.007, 5.034]}, "what_explains_them_in_r²SCAN+rVV10": {"volume_per_cation_site_A3": 33.69, "density_g_per_cm3": 7.985, "by_element": {"Ca": {"coordination": 5.9, "bond_A": 2.298, "bader_charge_e": 1.58, "mean_born_charge_e": 2.54, "shift_against_O_pm_per_MV_per_cm": 0.94, "shift_against_O_pm_per_percent_of_strain": -1.94}, "Hf": {"coordination": 6.7, "bond_A": 2.129, "bader_charge_e": 2.73, "mean_born_charge_e": 5.22, "shift_against_O_pm_per_MV_per_cm": 0.8, "shift_against_O_pm_per_percent_of_strain": -1.0}, "Zr": {"coordination": 6.6, "bond_A": 2.143, "bader_charge_e": 2.69, "mean_born_charge_e": 5.3, "shift_against_O_pm_per_MV_per_cm": 0.87, "shift_against_O_pm_per_percent_of_strain": -1.05}, "O": {"coordination": 3.4, "bond_A": 2.137, "bader_charge_e": -1.36, "mean_born_charge_e": -2.63}}, "mean_stress_in_the_plane_GPa": 0.2, "anions'_mean_polar_shift_A": 0.275, "vacancies'_and_guest_anions'_sites": [{"what": "anion vacancy", "bonded_sites": ["Ca", "Hf", "Zr"], "nearest_dopant_A": 2.0}], "effective_polar_frequency_per_cm": 304, "ions'_part_of_the_permittivity_33": {"linear": 20.0, "between fields of ±1 MV/cm": 20.0}, "with_the_ions_clamped": {"e33_C_per_m2": 0.6, "C33_GPa": 430}, "ions'_part_of_e33_C_per_m2": {"linear": -1.97, "between strains of ±0.5%": -1.97}}}, "tetragonal (P4₂/nmc)": {"orientation": "It has its fourfold axis at about 55° to the film's normal.", "mean_static_permittivity": {"r²SCAN+rVV10": 56.9, "r²SCAN": 71.7, "PBEsol": 63.4, "LDA": 44.1}, "static_permittivity_normal_to_the_film": {"r²SCAN+rVV10": 69.3, "r²SCAN": 95.1, "PBEsol": 77.6, "LDA": 46.5}, "static_permittivity's_principal_values": {"r²SCAN+rVV10": [19.4, 59.2, 92.0], "r²SCAN": [19.6, 68.7, 126.9], "PBEsol": [20.7, 64.4, 105.0], "LDA": [20.7, 50.5, 61.0]}, "mean_optical_permittivity": {"r²SCAN+rVV10": 4.88, "r²SCAN": 4.85, "PBEsol": 5.32, "LDA": 5.34}, "gap_eV": {"r²SCAN+rVV10": 4.48, "r²SCAN": 4.52, "PBEsol": 4.03, "LDA": 4.02, "HSE06": 5.63}, "lattice_constants_A": {"r²SCAN+rVV10": [5.19, 5.07, 5.071], "r²SCAN": [5.214, 5.084, 5.084], "PBEsol": [5.177, 5.064, 5.064], "LDA": [5.117, 5.022, 5.025]}, "share_of_Hf_and_Zr_with_eight_bonds_of_those_that_vacancies_allow": {"r²SCAN+rVV10": 1.0, "r²SCAN": 0.96, "PBEsol": 1.0, "LDA": 1.0}, "what_explains_them_in_r²SCAN+rVV10": {"angles_deg": [89.9, 90.9, 90.4], "volume_per_cation_site_A3": 33.36, "density_g_per_cm3": 8.066, "by_element": {"Ca": {"coordination": 6.7, "bond_A": 2.319, "bader_charge_e": 1.58, "mean_born_charge_e": 2.53, "shift_against_O_pm_per_MV_per_cm": 2.62}, "Hf": {"coordination": 6.5, "bond_A": 2.133, "bader_charge_e": 2.73, "mean_born_charge_e": 5.27, "shift_against_O_pm_per_MV_per_cm": 2.84}, "Zr": {"coordination": 6.7, "bond_A": 2.155, "bader_charge_e": 2.7, "mean_born_charge_e": 5.39, "shift_against_O_pm_per_MV_per_cm": 2.82}, "O": {"coordination": 3.3, "bond_A": 2.147, "bader_charge_e": -1.36, "mean_born_charge_e": -2.66}}, "mean_stress_in_the_plane_GPa": -0.1, "anions'_mean_tetragonal_shift_along_a_b_c_A": [0.25, 0.0, 0.02], "vacancies'_and_guest_anions'_sites": [{"what": "anion vacancy", "bonded_sites": ["Ca", "Hf", "Hf", "Zr"], "nearest_dopant_A": 2.1}], "effective_polar_frequency_per_cm": 181, "ions'_part_of_the_permittivity_33": {"linear": 68.3, "between fields of ±1 MV/cm": 68.5}}}, "monoclinic (P2₁/c)": {"orientation": "It has its long axis (when stress-free) at about 55° to the film's normal, its twofold axis at about 55° to the film's normal and the normal within its acute angle.", "mean_static_permittivity": {"r²SCAN+rVV10": 28.9, "r²SCAN": 27.4, "PBEsol": 27.0}, "static_permittivity_normal_to_the_film": {"r²SCAN+rVV10": 23.3, "r²SCAN": 22.2, "PBEsol": 22.7}, "static_permittivity's_principal_values": {"r²SCAN+rVV10": [16.6, 23.9, 46.2], "r²SCAN": [16.6, 24.2, 41.2], "PBEsol": [17.3, 24.3, 39.4]}, "mean_optical_permittivity": {"r²SCAN+rVV10": 4.67, "r²SCAN": 4.63, "PBEsol": 5.06}, "gap_eV": {"r²SCAN+rVV10": 4.23, "r²SCAN": 4.29, "PBEsol": 3.83, "HSE06": 5.37}, "lattice_constants_A": {"r²SCAN+rVV10": [5.077, 5.175, 5.393], "r²SCAN": [5.089, 5.19, 5.422], "PBEsol": [5.073, 5.173, 5.394]}, "no_value": {"LDA": "It relaxed to a structure nearer to the polar phase. It ended 0.33 Å rms from the pure polar phase, with 6 atoms over 0.7 Å from its sites, and 39% of the way to the monoclinic phase."}, "what_explains_them_in_r²SCAN+rVV10": {"angles_deg": [85.3, 88.5, 90.5], "volume_per_cation_site_A3": 35.29, "density_g_per_cm3": 7.625, "by_element": {"Ca": {"coordination": 5.8, "bond_A": 2.296, "bader_charge_e": 1.59, "mean_born_charge_e": 2.56, "shift_against_O_pm_per_MV_per_cm": 0.56}, "Hf": {"coordination": 6.2, "bond_A": 2.111, "bader_charge_e": 2.73, "mean_born_charge_e": 5.21, "shift_against_O_pm_per_MV_per_cm": 0.53}, "Zr": {"coordination": 6.2, "bond_A": 2.129, "bader_charge_e": 2.69, "mean_born_charge_e": 5.28, "shift_against_O_pm_per_MV_per_cm": 0.54}, "O": {"coordination": 3.2, "bond_A": 2.126, "bader_charge_e": -1.36, "mean_born_charge_e": -2.62}}, "mean_stress_in_the_plane_GPa": 2.8, "vacancies'_and_guest_anions'_sites": [{"what": "anion vacancy", "bonded_sites": ["Ca", "Hf", "Zr"], "nearest_dopant_A": 2.1}], "effective_polar_frequency_per_cm": 260, "ions'_part_of_the_permittivity_33": {"linear": 13.3, "between fields of ±1 MV/cm": 13.3}}}}, "r²SCAN+rVV10_structure_of_the_polar_phase": {"cell_A": [[10.502, 0.009, -0.001], [-0.004, 10.099, -0.001], [-0.004, 0.009, 10.166]], "fractional_positions": {"Ca": "0.9885 0.9920 0.9943", "Hf": "0.9825 0.9900 0.5021; 0.0148 0.7596 0.2501; 0.9817 0.4949 0.5029; 0.0146 0.2588 0.7463; 0.7333 0.7593 0.5003; 0.7304 0.2567 0.5002; 0.5171 0.7578 0.7500; 0.5157 0.7593 0.2508; 0.4886 0.4950 0.9984; 0.4831 0.4920 0.4980; 0.5172 0.2586 0.7486; 0.2631 0.9878 0.2530; 0.2335 0.7579 0.0009; 0.2321 0.7587 0.5002; 0.2519 0.2625 0.9885", "Zr": "0.0140 0.7587 0.7521; 0.9858 0.4872 0.9982; 0.0089 0.2654 0.2675; 0.7667 0.9908 0.7494; 0.7678 0.9898 0.2495; 0.7372 0.7603 0.0019; 0.7646 0.4904 0.7512; 0.7646 0.4942 0.2488; 0.7337 0.2556 0.0012; 0.4831 0.9893 0.0008; 0.4827 0.9892 0.5015; 0.5148 0.2575 0.2506; 0.2625 0.9866 0.7545; 0.2655 0.4948 0.7460; 0.2646 0.4928 0.2458; 0.2356 0.2563 0.4984", "O": "0.8636 0.8506 0.8702; 0.8822 0.8536 0.6228; 0.8674 0.8554 0.3777; 0.8761 0.8432 0.1308; 0.9346 0.5853 0.8197; 0.8164 0.5909 0.5701; 0.9330 0.5897 0.3221; 0.8156 0.5841 0.0653; 0.8679 0.3505 0.8751; 0.8822 0.3551 0.6241; 0.8637 0.3568 0.3787; 0.8889 0.3541 0.1277; 0.9275 0.0929 0.7986; 0.8125 0.0866 0.5600; 0.9369 0.0881 0.3187; 0.8187 0.0990 0.0800; 0.6140 0.8938 0.8758; 0.6318 0.8916 0.6248; 0.6150 0.8924 0.3757; 0.6311 0.8958 0.1257; 0.6819 0.6585 0.8190; 0.5662 0.6584 0.5690; 0.6827 0.6605 0.3205; 0.5669 0.6596 0.0734; 0.6158 0.3944 0.8737; 0.6325 0.3928 0.6241; 0.6146 0.3942 0.3753; 0.6353 0.3930 0.1242; 0.6780 0.1578 0.8216; 0.5650 0.1580 0.5723; 0.6817 0.1598 0.3216; 0.5612 0.1589 0.0703; 0.3685 0.8527 0.8764; 0.3811 0.8535 0.6268; 0.3656 0.8530 0.3760; 0.3836 0.8555 0.1261; 0.4345 0.5911 0.8198; 0.3173 0.5905 0.5675; 0.4323 0.5890 0.3171; 0.3162 0.5857 0.0663; 0.3715 0.3584 0.8686; 0.3853 0.3546 0.6206; 0.3635 0.3568 0.3703; 0.3890 0.3575 0.1192; 0.4243 0.0965 0.8261; 0.3142 0.0893 0.5735; 0.4298 0.0894 0.3217; 0.3004 0.0897 0.0733; 0.1247 0.8824 0.8713; 0.1308 0.8948 0.6238; 0.1153 0.8934 0.3772; 0.1383 0.8838 0.1314; 0.1819 0.6534 0.8244; 0.0686 0.6581 0.5722; 0.1839 0.6582 0.3230; 0.0715 0.6470 0.0788; 0.1211 0.3907 0.8745; 0.1335 0.3926 0.6234; 0.1143 0.3988 0.3757; 0.1335 0.3558 0.1217; 0.1701 0.1506 0.8378; 0.0653 0.1615 0.5666; 0.1784 0.1576 0.3177"}}, "notes_on_the_results": {"doubts": ["The methods disagree widely on the tetragonal phase's mean static permittivity: from 44.1 to 71.7.", "In every method the monoclinic cell lies 32 to 38% of the way from the pure phase to the tetragonal phase, so its permittivity can be far from an undistorted one's."]}, "run_times": ["one phase's search with PET-MAD, and its r²SCAN+rVV10 relaxations in our DFT code, 3 runs (95 atoms): 472 to 673 s each on 4 vCPUs (AMD EPYC).", "one phase's search with PET-MAD, and its r²SCAN+rVV10 relaxations in our DFT code, 3 runs (95 atoms): 590 to 1,316 s each on 8 vCPUs (AMD EPYC).", "one phase's r²SCAN+rVV10 relaxations in our DFT code as a clamped film, with starts and steps from PET-MAD, 3 runs (95 atoms): 203 to 508 s each on 8 vCPUs (AMD EPYC).", "r²SCAN+rVV10 relaxations and responses to fields and strains, for 3 phases, in our DFT code (95 atoms): 4,596 s on 16 vCPUs (AMD EPYC).", "the phases relaxed again in r²SCAN, in our DFT code, with steps from PET-MAD (95 atoms): 312 s on 8 vCPUs (AMD EPYC).", "r²SCAN relaxations and responses to fields and strains, for 3 phases, in our DFT code (95 atoms): 1,299 s on 16 vCPUs (AMD EPYC).", "the phases relaxed again in PBEsol, in our DFT code, with steps from PET-MAD (95 atoms): 210 s on 8 vCPUs (AMD EPYC).", "PBEsol relaxations and responses to fields and strains, for 3 phases, in our DFT code (95 atoms): 1,567 s on 16 vCPUs (AMD EPYC).", "the phases relaxed again in LDA, in our DFT code, with steps from PET-MAD (95 atoms): 253 s on 8 vCPUs (AMD EPYC).", "LDA relaxations and responses to fields and strains, for 2 phases, in our DFT code (95 atoms): 928 s on 16 vCPUs (AMD EPYC).", "HSE06 single points in our DFT code, with a search for lower electronic states (95 atoms): 27 s on one H200."]}